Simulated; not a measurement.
{"title": "A matched pair for the selective deposition of HfO₂: Hf(NMe₂)₄, with aniline as the inhibitor, on Ru(0001) and on HfO₂", "precursor": "Hf(NMe₂)₄ [tetrakis(dimethylamido)hafnium]", "inhibitor": "aniline", "co-reactant": "H₂O [water]", "series": ["Selective deposition: Hf(NMe₂)₄ [tetrakis(dimethylamido)hafnium], after aniline, on two surfaces. The first is each member in turn, and the second is amorphous HfO₂ with 6.7 OH per nm²", "Selective deposition: each precursor, after aniline, on two surfaces. The first is bare Ru(0001), and the second is amorphous HfO₂ with 6.7 OH per nm²", "Selective deposition: Hf(NMe₂)₄ [tetrakis(dimethylamido)hafnium], after each inhibitor, on two surfaces. The first is bare Ru(0001), and the second is amorphous HfO₂ with 6.7 OH per nm²"], "method": "Plane-wave PAW DFT, on periodic slabs. Learned potentials quenched any glass and proposed the poses and paths, and r²SCAN+rVV10 refined the lowest, so it gives the structures, bond lengths and charges. The other functionals' energies are single points on those structures, with hybrids only where the slab has a gap. A lower pose or path may exist, and only a few sorts of first reaction were searched. On a layer those were up to three sorts at what is left of the surface, and one attack on the inhibitor.", "known_errors": "Such calculations failed our test of whether they predict a measured selectivity. A kinetic rule, which we fixed beforehand, turned their energies into a call of growth on one surface, on the other, or with no selectivity. It was right for 22 of 50 published cases (44%), where always saying “no selectivity” is right for 25. Of the 25 selective cases it got 6 and had 3 backwards, and it called 9 of the other 25 selective. Where all the functionals agreed it was right for 19 of 38. On 24 further cases it got 11, as does that same guess. This tests the slabs, the energies and that rule together, and says nothing of any one energy's accuracy. The simpler comparisons of rates that are given here weren't tested themselves, and neither they nor the methods' agreement should be read as a forecast of whether or where a film grows. Each surface is one small, ideal patch, which is taken to stay as it is. A rate is that of the most reactive site that was found, however scarce, so a face with few such sites can seem as reactive as one with many. Steps, grain boundaries, dirt, later reactions, the precursor's decomposition in the gas and the growth of nuclei are left out, so a ratio of first steps' rates isn't a film's selectivity. This method's transition states missed our check against measurements: r²SCAN+rVV10 put 18 of 19, mostly of small molecules on silicon and metals, lower against the gas than experiments do, and was off by 0.38 eV on average (76% of their mean size, or 3.7 decades in a rate at 250 °C), and rev-vdW-DF2 by 0.30 eV (59%). A second check judged r²SCAN+rVV10's mean errors by pass marks that we fixed beforehand. Its measurements are mostly of small molecules, and its desorptions mostly of weakly bound ones, near 200 K. The 55 free-energy barriers to desorption from metals were 22% off, mostly too high, which passes, but is no better than guessing one value for all (rev-vdW-DF2 was 30% off, mostly too low, and misses). Without Au and Ag r²SCAN+rVV10's error is 32%, which would miss. The 31 on bare oxides and graphite were 18% off, which passes (rev-vdW-DF2 was 29% off, and misses). The 20 prefactors of desorption were 1.5 decades off, mostly too high, which only just passes, but is no better than guessing one value for all. The 16 free-energy barriers to a first reaction on metals were 26% off, mostly too low, which misses (rev-vdW-DF2 was 26% off, mostly too low, and misses). The 14 free-energy barriers to a layer's decomposition on metals were 51% off, mostly too high, which misses, and is no better than guessing one value for all (rev-vdW-DF2 was 50% off, and misses). The worst was four times too high, in a perfect layer that left its fragments no free site, and 3 more layers gave no value. The 10 chances that a precursor reacts at a collision were 4.2 decades off, too high in 8, which misses, and is no better than guessing one value for all (rev-vdW-DF2 was 4.0 decades off, too high in 8, and misses). About half of those references are our estimates from the dose that saturates a face, whereas the calculation is for its best site. The 12 chances that H₂ or CH₄ reacts at a collision with a metal were 1.6 decades off, too high in 12, which passes (rev-vdW-DF2 was 1.0 decades off, too high in 10, and passes). The 43 full layers' densities were 27% off, which misses. On metals the outcome was right for 42 of 43 molecules that react on heating, and 18 of 27 that leave whole, which misses. Another 5 of its slowest cases hadn't ended. No rate was checked for a precursor of Mo, Ru or Hf, on a native oxide, or for any precursor on a layer.", "definitions": "Energies are electronic ones, in eV, with no zero-point term. A binding energy, a top and a reaction energy count from the surface and the molecule apart, and are negative where they lie lower. A reaction's top is its highest saddle, or what stands in for one, and its products may lie higher still. Its barrier is that top above the whole molecule's bound state, as it's given. No barrier was searched between that state and the gas or a path's start, so the desorption barrier is taken as the binding's size. A reaction's values are those of the site where its path was followed, and its product may lie lower at another. A table of the fastest reaction's rates takes each method's own fastest at each temperature. But on a layer each reaction's way in from the gas was followed too, and gives the top where it's the harder step. A layer's loss counts from the intact layer, with any co-reactant apart. It's that of one of the better-held molecules, so a weaker one may go sooner, and the last ones later. A method that has no value for it is given r²SCAN+rVV10's in the fates. Those and the uptakes are a freshly dosed layer's, before any co-reactant. A star marks what is bound to the surface, and ·H a molecule or ligand that has taken up a hydrogen.", "rates": {"about": "Rates are by transition-state theory, from each named method's energies on r²SCAN+rVV10's structures, with a value for each temperature. The spread is the range of the methods' logarithms. rev-vdW-DF2 and optB88-vdW are close kin, so their agreement shows little. Gases are ideal, with their translation, rigid rotation, symmetry number and spin. Calculated vibrations are r²SCAN+rVV10's harmonic ones, of the whole molecule and of the surface's light atoms that it engages. A small imaginary one counts as real, and any under 50 cm⁻¹ is raised to that. Estimated vibrations come from a rule of ours, which turns a gas's rigid motions into soft vibrations and is fitted to calculated ones, so their prefactors are only typical ones. On 919 calculated states, most of them outside that fit, it misses the free energy's thermal part by 12% on average (about 13-fold in a rate at 280 °C), and by far more with bulky ligands, so it's shifted to match a like calculated state where there is one. For a bulky precursor that is bonded or reacting on an insulator's layer, that shift instead comes from fits of ours to how tightly its structure is held, made on about 4,000 calculated states. With each face left out in turn, they miss those states' thermal part by 5% on average (about threefold in a rate at 250 °C). They're less sure in the most crowded states, and at a top that is no saddle. On a conductor's layer the same fits are used, and are less sure, since they were made on insulators. They're corrected there by half of their mean miss on the clean face, for that precursor or else for others. Every site is taken to cover 0.2 nm², to match the calculated one, to ignore its neighbours and to trap each molecule that strikes it while it's empty. Desorption follows from that by detailed balance. “At once” marks a constant over kT/h, about 10¹³ s⁻¹, where this theory fails and no spread is given. A reaction's rate is how fast an unreacted site is converted for good, if that were its only reaction. A product can fall back until its by-product leaves, or until a further step uses it up, which is assumed to take a second. Only the time that a site spends unreacted is counted, so a rate can exceed that step's. A layer's group that leaves as a molecule counts as lost only once it's in the gas. An H atom that splits off an arriving molecule on a metal is assumed not to return. The rate includes the wait for a molecule, so it can't exceed the collisions, and methods that all reach that limit may still differ on the barrier. Tunnelling, other conformers and a weakly bound molecule's free gliding are left out, so the spread isn't the whole error. These are single steps on an ideal face, and not rates of growth.", "celsius": [150, 250, 350], "pressures_Pa": {"precursor": 10, "inhibitor": 100, "co-reactant": 100}}, "surfaces": {"Ru(0001)": {"is": "bare Ru(0001)", "work_function_eV": {"r²SCAN+rVV10": 5.15}}, "HfO₂": {"is": "amorphous HfO₂ with 6.7 OH per nm²", "note": "This is one patch of 1.2 nm² of one glass, whose sites differ from each other and from other patches'.", "slab's_band_edges_from_the_vacuum_eV": {"r²SCAN+rVV10": {"highest_filled": -5.69, "lowest_empty": -1.4}, "HSE06-D3(BJ)": {"highest_filled": -6.39, "lowest_empty": -1.07}}}}, "precursor_on_the_clean_surfaces": {"Ru(0001)": {"doubts": ["Some of these results are doubtful; see the notes after them."], "whole_molecule": {"held_by": "3 bonds between its Hf and the face's Ru and 3 bonds between its N and the face's Ru", "shortest_distances_Å": {"its Hf to the face's Ru": 2.85, "its N to the face's Ru": 2.22}, "its_most_stretched_bond": "Hf–N, by 5%", "bader_charge_of_the_bound_molecule_e": 0.01, "binding_energy_eV": {"r²SCAN+rVV10": -4.0, "rev-vdW-DF2": -3.24, "optB88-vdW": -3.21, "spread": "0.79 eV (20%)"}, "vibrations": "calculated", "desorption": {"log10_rate_constant_per_second": {"r²SCAN+rVV10": [-23.9, -14.8, -8.6], "rev-vdW-DF2": [-14.8, -7.4, -2.5], "optB88-vdW": [-14.5, -7.2, -2.3], "spread": [9.4, 7.6, 6.3]}}}, "fastest_reaction_by_r²SCAN+rVV10_at_250_C": {"equation": "Hf(NMe₂)₄ → C₈H₂₃HfN₄* + H*, by C–H scission", "doubts": ["Some of these results are doubtful; see the notes after them."], "sort": "scission of one of its C–H bonds", "lengths_at_its_top_Å": {"C–H, parting": 1.52}, "bader_charge_of_the_gas's_atoms_at_its_end_e": -0.48, "reaction_energy_eV": {"r²SCAN+rVV10": -4.51, "rev-vdW-DF2": -3.7, "optB88-vdW": -3.55, "spread": "0.96 eV (21%)"}, "vibrations": "calculated", "notes_on_the_results": {"doubts": ["On its path the molecule comes near its periodic image, so the values include that contact."]}}, "other_reactions": [{"equation": "Hf(NMe₂)₄ → Hf(NMe₂)₃* + NMe₂*", "doubts": ["Some of these results are doubtful; see the notes after them."], "r²SCAN+rVV10": {"reaction_energy_eV": -3.94}, "notes_on_the_results": {"doubts": ["At 250 °C its product mostly falls back.", "On its path the molecule comes near its periodic image, so the values include that contact."]}}], "notes_on_the_results": {"doubts": ["The bound molecule comes within 2.8 Å of its periodic image, so its energy includes that contact."]}}, "HfO₂": {"cell": "1.19 nm², 105 atoms before the gas, 1×1 k-points and 540 eV", "doubts": ["Some of these results are doubtful; see the notes after them."], "whole_molecule": {"held_by": "1 bond between its Hf and the face's O, 1 bond between its N and the face's Hf and 1 hydrogen bond between its N and the face's H", "shortest_distances_Å": {"its Hf to the face's O": 2.13, "its N to the face's Hf": 2.33, "its N to the face's H": 1.88}, "its_most_stretched_bond": "Hf–N, by 11%", "bader_charge_of_the_bound_molecule_e": 0.07, "binding_energy_eV": {"r²SCAN+rVV10": -2.19, "rev-vdW-DF2": -1.83, "optB88-vdW": -2.14, "HSE06-D3(BJ)": -2.18, "ωB97M-V": -2.24, "spread": "0.41 eV (19%)"}, "vibrations": "calculated", "desorption": {"log10_rate_constant_per_second": {"r²SCAN+rVV10": [-2.5, 2.2, 5.5], "rev-vdW-DF2": [5.7, 8.3], "optB88-vdW": [-1.9, 2.7, 5.9], "HSE06-D3(BJ)": [-2.4, 2.3, 5.5], "ωB97M-V": [-3.2, 5.0]}}}, "fastest_reaction_by_r²SCAN+rVV10_at_250_C": {"equation": "O–H* + Hf(NMe₂)₄ → O–Hf(NMe₂)₃* + HNMe₂", "doubts": ["Some of these results are doubtful; see the notes after them."], "sort": "exchange of its NMe₂ with the face's O–H", "lengths_at_its_top_Å": {"O–H, parting": 1.1, "Hf–O, forming": 2.56}, "desorption_barrier_of_the_by_product_eV": {"r²SCAN+rVV10": 1.08, "rev-vdW-DF2": 0.94, "optB88-vdW": 1.08, "HSE06-D3(BJ)": 0.92, "ωB97M-V": 1.17, "spread": "0.25 eV (23%)"}, "vibrations": "calculated and estimated", "notes_on_the_results": {"doubts": ["Another proposed path, which might be lower, came to nothing in DFT."]}}, "other_reactions": [{"equation": "Hf(NMe₂)₄ → HfC₈H₂₄N₄(H)*, with what it took from the face in brackets", "no_result": "DFT followed it, but its top, its product or its rate was unsound, so its values are left out. As calculated it wasn't clearly faster than those that are given, though it might be."}, {"equation": "Hf(NMe₂)₄ → Hf(NMe₂)₃* + NMe₂*", "no_result": "DFT followed it, but its top, its product or its rate was unsound, so its values are left out. As calculated it wasn't clearly faster than those that are given, though it might be."}], "notes_on_the_results": {"doubts": ["The face has rearranged under the bound molecule, in that 1 of its Hf–O bonds parted. The binding includes that, and no barrier to it was searched for."]}}}, "inhibitor_on_the_clean_surfaces": {"Ru(0001)": {"whole_molecule": {"held_by": "3 bonds between its C and the face's Ru and 1 bond between its N and the face's Ru", "shortest_distances_Å": {"its C to the face's Ru": 2.15, "its N to the face's Ru": 2.21}, "its_most_stretched_bond": "C–C, by 4%", "bader_charge_of_the_bound_molecule_e": -0.29, "binding_energy_eV": {"r²SCAN+rVV10": -3.48, "rev-vdW-DF2": -3.03, "optB88-vdW": -2.75, "spread": "0.73 eV (21%)"}, "vibrations": "calculated", "desorption": {"log10_prefactor_per_second_at_250_C": 19.0, "log10_rate_constant_per_second": {"r²SCAN+rVV10": [-22.2, -14.3, -8.9], "rev-vdW-DF2": [-16.8, -10.0, -5.3], "optB88-vdW": [-13.5, -7.2, -3.0], "spread": [8.7, 5.9]}}}, "fastest_reaction_by_r²SCAN+rVV10_at_250_C": {"equation": "aniline → NHPh* + H*, by N–H scission", "doubts": ["Some of these results are doubtful; see the notes after them."], "sort": "scission of its N–H bond", "lengths_at_its_top_Å": {"N–H, parting": 1.45}, "bader_charge_of_the_gas's_atoms_at_its_end_e": -1.01, "reaction_energy_eV": {"r²SCAN+rVV10": -3.47, "rev-vdW-DF2": -3.03, "optB88-vdW": -2.73, "spread": "0.74 eV (21%)"}, "vibrations": "calculated and estimated", "log10_prefactor_per_second_at_250_C": 13.3, "notes_on_the_results": {"doubts": ["By r²SCAN+rVV10 at 250 °C its H could return within a second, so its rate holds only if that H is carried off.", "Its reaction energy is that of a lower form of the product, to which no way was calculated."]}}, "other_reactions": [{"equation": "aniline → C₆H₆N* + H*, by C–H scission", "r²SCAN+rVV10": {"reaction_energy_eV": -3.14}}]}, "HfO₂": {"cell": "1.19 nm², 105 atoms before the gas, 1×1 k-points and 540 eV", "whole_molecule": {"held_by": "1 bond between its N and the face's Hf and 1 hydrogen bond between its H and the face's O", "shortest_distances_Å": {"its N to the face's Hf": 2.45, "its H to the face's O": 1.93}, "bader_charge_of_the_bound_molecule_e": 0.05, "binding_energy_eV": {"r²SCAN+rVV10": -1.4, "rev-vdW-DF2": -1.18, "optB88-vdW": -1.42, "HSE06-D3(BJ)": -1.54}, "vibrations": "calculated", "desorption": {"log10_prefactor_per_second_at_250_C": 18.3, "log10_rate_constant_per_second": {"r²SCAN+rVV10": [3.1, 6.0, 8.0], "rev-vdW-DF2": [5.7, 8.1, 9.7], "optB88-vdW": [2.8, 5.8, 7.8], "HSE06-D3(BJ)": [1.4, 4.7, 6.9], "ωB97M-V": [1.9, 5.1, 7.2], "spread": [3.4, 2.8]}}}, "fastest_reaction_by_r²SCAN+rVV10_at_250_C": {"equation": "OH* + aniline → NHPh* + H₂O", "sort": "condensation of its N–H with the face's O–H group", "lengths_at_its_top_Å": {"N–H, parting": 1.44, "H–O, forming": 1.11, "Hf–N, forming": 2.28}, "reaction_energy_with_the_by_product_in_the_gas_eV": {"r²SCAN+rVV10": 0.28, "rev-vdW-DF2": 0.39, "optB88-vdW": 0.29, "HSE06-D3(BJ)": 0.1, "ωB97M-V": 0.25, "spread": "0.29 eV (104%)"}, "desorption_barrier_of_the_by_product_eV": {"r²SCAN+rVV10": 0.63, "rev-vdW-DF2": 0.58, "optB88-vdW": 0.65, "HSE06-D3(BJ)": 0.58, "ωB97M-V": 0.6, "spread": "0.07 eV (11%)"}, "vibrations": "calculated", "log10_prefactor_per_second_at_250_C": 13.2}, "other_reactions": [{"equation": "aniline → aniline*, which only swaps a proton with the face", "doubts": ["Some of these results are doubtful; see the notes after them."], "r²SCAN+rVV10": {"reaction_energy_eV": -1.37}, "notes_on_the_results": {"doubts": ["At 250 °C its product mostly falls back.", "Its saddle is very loose, or another motion's.", "Bonds other than its own changed too, and the energies include that.", "Its product is the whole molecule again, so its energy is no scission's, and its rate is only that of the swap."]}}]}}, "inhibitor_layers": {"Ru(0001)": {"form": "a layer of C₆H₆N from aniline, held by N–Ru and C–Ru bonds (aniline → C₆H₆N* + ½ H₂)", "molecules_in_the_cell": 3, "molecules_per_nm2": 1.9, "height_Å": 2.6, "bonds_to_the_face": {"N–Ru": {"for_each_molecule": 1.0, "mean_Å": 2.14}, "C–Ru": {"for_each_molecule": 4.7, "mean_Å": 2.28}}, "share_of_the_face_hidden_from_above": 0.74, "widest_opening_from_above_Å": 3.6, "widest_opening_with_one_missing_Å": 6.8, "energy_of_adding_the_first_eV": {"r²SCAN+rVV10": -2.85, "rev-vdW-DF2": -2.47, "optB88-vdW": -2.26, "spread": "0.59 eV (21%)"}, "loss_by_H₂O": {"equation": "C₆H₆N* + H₂O → aniline + OH*", "doubts": ["Some of these results are doubtful; see the notes after them."], "note": "In r²SCAN+rVV10 its top is crossed far faster than this, and the rate is set by the escape of what leaves.", "reaction_energy_with_the_by_product_adsorbed_eV": {"rev-vdW-DF2": -0.86, "optB88-vdW": -0.87}, "reaction_energy_with_the_by_product_in_the_gas_eV": {"r²SCAN+rVV10": 2.12, "rev-vdW-DF2": 1.84, "optB88-vdW": 1.59, "spread": "0.53 eV (25%)"}, "the_same_with_the_product_settled_to_a_lower_form_which_the_rates_do_not_use_eV": {"r²SCAN+rVV10": 1.93, "rev-vdW-DF2": 1.71}, "vibrations": "calculated", "notes_on_the_results": {"doubts": ["The layer is crowded, in that its weakest molecule gains 0.5 eV less than a lone one in r²SCAN+rVV10. Any one molecule's loss can relieve that, so a fast loss may only thin the layer."]}}}, "HfO₂": {"form": "a layer of C₆H₆N from aniline, held by N–Hf bonds, in place of some of the face's OH (aniline + OH* → C₆H₆N* + H₂O)", "molecules_in_the_cell": 5, "molecules_per_nm2": 4.2, "height_Å": 4.2, "bonds_to_the_face": {"N–Hf": {"for_each_molecule": 1.6, "mean_Å": 2.26}}, "share_of_the_face_hidden_from_above": 0.95, "widest_opening_from_above_Å": 1.2, "widest_opening_with_one_missing_Å": 2.3, "face's_protons_left_in_the_cell": {"O–H": 3}, "energy_of_adding_the_first_eV": {"r²SCAN+rVV10": 0.23, "rev-vdW-DF2": 0.34, "optB88-vdW": 0.24, "HSE06-D3(BJ)": 0.04, "ωB97M-V": 0.19, "spread": "0.30 eV (130%)"}, "loss_by_heat": {"equation": "C₆H₆N* + H* → aniline", "doubts": ["Some of these results are doubtful; see the notes after them."], "reaction_energy_with_the_by_product_in_the_gas_eV": {"r²SCAN+rVV10": 1.11, "rev-vdW-DF2": 0.84, "optB88-vdW": 1.06, "HSE06-D3(BJ)": 1.26, "ωB97M-V": 1.13, "spread": "0.42 eV (38%)"}, "vibrations": "calculated and estimated", "log10_rate_per_molecule_per_second": {"r²SCAN+rVV10": [4.8, 6.9], "rev-vdW-DF2": [6.7, 8.0], "optB88-vdW": [0.9, 4.2, 6.4], "HSE06-D3(BJ)": [0.2, 3.6, 5.9], "ωB97M-V": [0.3, 3.7, 6.0]}, "notes_on_the_results": {"doubts": ["A stretch of its way has no located saddle, and a higher one may lie there.", "Its top has no imaginary vibration among the atoms that were moved, so it's very flat, or needs more of the face to move.", "The layer is crowded, in that its weakest molecule gains 0.5 eV less than a lone one in r²SCAN+rVV10. Any one molecule's loss can relieve that, so a fast loss may only thin the layer."]}}, "loss_by_H₂O": {"equation": "C₆H₆N* + H₂O → aniline + OH*", "doubts": ["Some of these results are doubtful; see the notes after them."], "reaction_energy_with_the_by_product_in_the_gas_eV": {"r²SCAN+rVV10": -0.2, "rev-vdW-DF2": -0.23, "optB88-vdW": -0.03, "HSE06-D3(BJ)": 0.04, "ωB97M-V": -0.04, "spread": "0.27 eV (135%)"}, "vibrations": "calculated", "notes_on_the_results": {"doubts": ["A stretch of its way has no located saddle, and a higher one may lie there.", "One of its bonds parts where no saddle was located, so its saddle is that of another stage.", "The layer is crowded, in that its weakest molecule gains 0.5 eV less than a lone one in r²SCAN+rVV10. Any one molecule's loss can relieve that, so a fast loss may only thin the layer."]}}, "notes_on_the_results": {"doubts": ["At 200 °C, with the inhibitor at 100 Pa and what it gives off at 0.1 Pa, this layer's free energy is about 1.2 eV a cell above that of the clean face, by r²SCAN+rVV10 and a lone molecule's thermal terms. So it would fill only with more of the inhibitor, or less of that gas."]}}}, "precursor_on_a_full_layer": {"Ru(0001)": {"whole_molecule": {"held_by": "bonding of its Hf to an inhibitor's N and hydrogen bonding of its N to an inhibitor's H", "shortest_distances_Å": {"its N to an inhibitor's H": 2.24, "its Hf to an inhibitor's N": 2.61}, "height_of_its_Hf_above_the_undisturbed_layer's_highest_heavy_atom_Å": 2.5, "bader_charge_of_the_bound_molecule_e": 0.03, "binding_energy_eV": {"r²SCAN+rVV10": -1.15, "rev-vdW-DF2": -0.88, "optB88-vdW": -1.19, "spread": "0.31 eV (27%)"}, "vibrations": "estimated", "desorption": {"log10_prefactor_per_second_at_250_C": 20.9, "log10_rate_constant_per_second": {"r²SCAN+rVV10": [6.9, 9.6, 11.4], "rev-vdW-DF2": [10.0, 12.1, "at once"], "optB88-vdW": [6.3, 9.1, 11.0], "spread": [3.7, 3.0, null]}}}, "fastest_reaction_by_r²SCAN+rVV10_at_250_C": {"equation": "Hf(NMe₂)₄ → C₈H₂₃HfN₄* + H*, by C–H scission", "doubts": ["Some of these results are doubtful; see the notes after them."], "sort": "scission of one of its C–H bonds", "lengths_at_its_top_Å": {"C–H, parting": 1.53}, "reaction_energy_eV": {"r²SCAN+rVV10": -1.16, "rev-vdW-DF2": -0.88, "optB88-vdW": -1.12, "spread": "0.28 eV (24%)"}, "vibrations": "estimated", "log10_prefactor_per_second_at_250_C": 12.8, "notes_on_the_results": {"doubts": ["By r²SCAN+rVV10 at 250 °C its H could return within a second, so its rate holds only if that H is carried off."]}}, "other_reactions": [{"equation": "[C₆H₅N]H* + Hf(NMe₂)₄ → [C₆H₅N]Hf(NMe₂)₃* + HNMe₂, where the inhibitor's group is in square brackets", "r²SCAN+rVV10": {"reaction_energy_with_the_by_product_in_the_gas_eV": -1.02}}]}}, "precursor_on_a_layer_with_one_molecule_missing": {"Ru(0001)": {"not_searched": ["No further reaction was searched, since in the learned potential the precursor reacts freely with the face itself."], "whole_molecule": {"held_by": "bonding of its Hf to the face's Ru and bonding of its N to the face's Ru", "shortest_distances_Å": {"its Hf to the face's Ru": 2.86}, "height_of_its_Hf_above_the_undisturbed_layer's_highest_heavy_atom_Å": 0.3, "bader_charge_of_the_bound_molecule_e": 0.05, "binding_energy_eV": {"r²SCAN+rVV10": -3.08, "rev-vdW-DF2": -2.32, "optB88-vdW": -2.35, "spread": "0.76 eV (25%)"}, "vibrations": "estimated", "desorption": {"log10_prefactor_per_second_at_250_C": 24.7, "log10_rate_constant_per_second": {"r²SCAN+rVV10": [-11.3, -4.4, 0.3], "rev-vdW-DF2": [-2.3, 2.9, 6.4], "optB88-vdW": [-2.7, 2.6, 6.1], "spread": [9.0, 7.3, 6.1]}}}, "fastest_reaction_by_r²SCAN+rVV10_at_250_C": {"equation": "Hf(NMe₂)₄ → C₈H₂₃HfN₄* + H*, by C–H scission", "sort": "scission of one of its C–H bonds", "lengths_at_its_top_Å": {"C–H, parting": 1.48}, "reaction_energy_eV": {"r²SCAN+rVV10": -3.67, "rev-vdW-DF2": -2.87, "optB88-vdW": -2.77, "spread": "0.90 eV (25%)"}, "vibrations": "estimated", "log10_prefactor_per_second_at_250_C": 13.4}}}, "comparison": {"about": "These are calculated steps on ideal slabs, and no forecast of whether or where a film grows, even where the methods agree. A rule that we built on such steps called 22 of 50 published cases of selective deposition rightly (44%), where always saying “no selectivity” gets 25. What follows comes from the same states as the rates above. The precursor's uptake is how often an empty site gains it for at least a second. Where the bound molecule stays that long, every collision is assumed to count, less any that a calculated saddle before that state turns back. Otherwise it's the collisions times the chance of its likeliest reaction that leaves its central atom there. It has a range where a product can fall back or carry that atom off, or where the whole molecule, if it ignored its neighbours, would fill most sites but leaves within a second, as the further step that uses that state up takes a second or no time. Where r²SCAN+rVV10 has a by-product leave within that second, its calculated exit is the further step, and gives no range. By our own criterion the inhibitor stays where a lone molecule takes the layer's form within 100 s at 100 Pa, and then can't return to the gas within a second. A form that loses an H to a metal, or an acidic one to a bare metallic nitride's N or a metal's adsorbed O (whose hop to the metal is assumed), stays instead unless it's over 0.2 eV uphill in free energy, with that H adsorbed or gone as H₂ at 0.1 Pa, and always where we lack the H's energy. The layer is then taken to be complete, unless heat removes one of its molecules, or takes one over the top of a scission on a metal (other than a β hydrogen's), within a second, which may only thin it, and the precursor then has no rate. Nor has it where a form that wouldn't last crosses such a top, or loses one of two fragments other than H, sooner than it returns to the gas. Otherwise, where no form stays the surface is taken to be clean, though a few molecules may still break there, and where only another form does, whose layer wasn't calculated, the precursor has no rate. A layer is full by our own cut-off on what a further molecule gains, and a missing molecule's site is as it was before the inhibitor came. Further bonds, cross-links and reactions of a molecule's leftover ligands are left out, and only a few sorts of loss were searched. A form that has given off a by-product is assumed not to return, though on a hydroxylated oxide it might, by taking a neighbouring OH's proton.", "the_inhibitor's_fate": {"Ru(0001)": {"note": "These leave out its decomposition, which has no calculated rate.", "r²SCAN+rVV10": ["stays unless it decomposes", "stays unless it decomposes", "stays unless it decomposes"], "rev-vdW-DF2": ["stays unless it decomposes", "stays unless it decomposes", "stays unless it decomposes"], "optB88-vdW": ["stays unless it decomposes", "stays unless it decomposes", "stays unless it decomposes"]}, "HfO₂": {"r²SCAN+rVV10": ["thins or decomposes", "thins or decomposes", "thins or decomposes"], "rev-vdW-DF2": ["thins or decomposes", "thins or decomposes", "thins or decomposes"], "optB88-vdW": ["thins or decomposes", "thins or decomposes", "thins or decomposes"], "HSE06-D3(BJ)": ["thins or decomposes", "thins or decomposes", "thins or decomposes"], "ωB97M-V": ["reacts too slowly to stay", "thins or decomposes", "thins or decomposes"]}}, "log10_of_the_precursor's_uptake_on_Ru(0001)_over_that_on_HfO₂": {"without the inhibitor": {"r²SCAN+rVV10": [0.0, 0.0, 0.0], "rev-vdW-DF2": [0.0, 0.0, 0.2], "optB88-vdW": [0.0, 0.0, 0.0], "spread": [0.0, 0.0, 0.2]}}, "at_250_C": {"the inhibitor": "By r²SCAN+rVV10, on Ru(0001) the inhibitor stays unless it decomposes, and on HfO₂ it thins or decomposes. On Ru(0001) one more molecule would still lower the free energy, by about 0.2 eV, so a real layer may be denser, and may block better. On Ru(0001) no rate is given for the layer's loss by heat. On HfO₂ heat removes a better-held molecule of the layer in very roughly 10^-5 s (C₆H₆N* + H* → aniline, +1.1 eV). What that leaves can differ from the calculated gap. On HfO₂ H₂O removes a better-held molecule of the layer in very roughly 10^-4 s (C₆H₆N* + H₂O → aniline + OH*, -0.2 eV). What that leaves can differ from the calculated gap.", "without the inhibitor": "By r²SCAN+rVV10, on Ru(0001) the precursor binds by 4.0 eV and stays, and is assumed to be taken up at every collision, which is an upper limit, as any barrier on its way in is left out. On HfO₂ the precursor is taken up by reacting (O–H* + Hf(NMe₂)₄ → O–Hf(NMe₂)₃* + HNMe₂), at about 10^4 s⁻¹. Its calculated uptake is within tenfold on the two by all 3 methods. It's over 1 s⁻¹ on both by all 3 methods."}}, "run_times": {"about": "Measured hours of all the calculations that this pair draws on, most of which other records share. A card is a GPU.", "programs": ["dft", "dft", "PET-MAD-S 1.6.0", "simple-dftd3 1.7"], "r²SCAN+rVV10": {"core_hours": 1587.2}, "rev-vdW-DF2": {"core_hours": 170.15}, "optB88-vdW": {"core_hours": 173.39}, "HSE06-D3(BJ)": {"core_hours": 34.07, "card_hours": 0.3}, "ωB97M-V": {"core_hours": 98.83, "card_hours": 0.68}, "searches, and other runs": {"core_hours": 693.56, "card_hours": 0.41}}}